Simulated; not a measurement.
{"formula": "EuSi2O2N2", "space_group": "P1", "property": "band gap and magnetic moments under pressure", "method": {"name": "r²SCAN, from cells of slightly less and more volume with the shape and atoms relaxed, at 0 K", "program": "dft", "known_error": "In our tests of r²SCAN on nine mostly stiff crystals without moments, the gap's dE/d ln V was on average 1.0 eV from the measured one and its dE/dP 7 meV per GPa, though a soft crystal's error per GPa can be many times that, and those tests say nothing of a magnet's slopes."}, "notes": ["The remaining notes are on the crystal's structure and ground state.", "r²SCAN can make the volume of a compound of divalent Eu 5% too small.", "r²SCAN puts europium's filled 4f states too high, so the real gap may be much wider than r²SCAN's.", "r²SCAN can choose the wrong magnetic order, or give one to a crystal that really has none."], "caution": "Some of these results are doubtful; see the notes after them.", "structure": {"cell": {"a": 7.087, "b": 7.249, "c": 7.259, "alpha": 88.76, "beta": 84.85, "gamma": 75.92}, "sites": [["Eu", "1a", 0, 0, 0], ["Eu", "1a", 0.0115, 0.0106, 0.5097], ["Eu", "1a", 0.4768, 0.1058, 0.2522], ["Eu", "1a", 0.49, 0.1154, 0.7603], ["Si", "1a", 0.1273, 0.4497, 0.9375], ["Si", "1a", 0.2167, 0.4541, 0.5251], ["Si", "1a", 0.3214, 0.6655, 0.1835], ["Si", "1a", 0.4088, 0.666, 0.7739], ["Si", "1a", 0.6247, 0.4597, 0.4364], ["Si", "1a", 0.7077, 0.4563, 0.0243], ["Si", "1a", 0.8278, 0.6564, 0.69], ["Si", "1a", 0.9117, 0.6594, 0.2754], ["O", "1a", 0.2124, 0.235, 0.0065], ["O", "1a", 0.2283, 0.2297, 0.514], ["O", "1a", 0.259, 0.8849, 0.2486], ["O", "1a", 0.2751, 0.8788, 0.7557], ["O", "1a", 0.6789, 0.2399, 0.5007], ["O", "1a", 0.6783, 0.2424, 0.0104], ["O", "1a", 0.8094, 0.8721, 0.758], ["O", "1a", 0.8081, 0.8835, 0.2683], ["N", "1a", 0.1119, 0.6164, 0.11], ["N", "1a", 0.2774, 0.4962, 0.7453], ["N", "1a", 0.3916, 0.5057, 0.3611], ["N", "1a", 0.493, 0.6256, 0.9934], ["N", "1a", 0.6143, 0.6196, 0.6159], ["N", "1a", 0.7703, 0.5031, 0.2432], ["N", "1a", 0.8944, 0.4907, 0.8647], ["N", "1a", 0.9963, 0.6099, 0.4949]], "relaxed_in": "r²SCAN", "starting_structure": "a calculated one from the Materials Project"}, "values": {"gap_slope_with_pressure_meV_per_GPa": 6.3, "gap_slope_with_log_volume_eV": -0.72, "least_direct_gap_slope_with_log_volume_eV": -0.79, "log_moment_slope_with_log_volume": 0.01, "hydrostatic_bulk_modulus_GPa": 115}, "ground_state": {"method": "r²SCAN", "program": "dft", "energy_above_hull_meV_per_atom": 0, "band_gap_eV": 0.65, "magnetic_order": "ferromagnetic", "kind_of_order_is_decided_in_this_method": false}, "notes_on_the_results": {"notes": ["With 2% less and more volume (steps of 0.02 in ln V), and the shape and atoms relaxed, in the same magnetic order, the pressure changes by +2.39 and −2.21 GPa, which is a bulk modulus of 115 GPa. Each 1% of volume changes a by 0.26%, b by 0.38% and c by 0.34%, and the angles too.", "The r²SCAN gap changes by +13 meV when squeezed and by −16 meV when stretched, so dE/d ln V is −0.72 eV and dE/dP is 6.3 meV per GPa.", "The least direct gap changes by +15 meV when squeezed and by −17 meV when stretched, so its dE/d ln V is −0.79 eV and its dE/dP is 6.9 meV per GPa.", "The integral of the spin density's size, which is 1.02 μB per atom, changes by −0.02% when squeezed and by +0.02% when stretched, so d ln m/d ln V is 0.01. The net moment doesn't change.", "A slope of under 1 eV in the volume is within the method's error, so even its sign is unsure.", "The remaining notes are on the crystal's structure and ground state.", "The magnetic order is undecided, since the lowest states are too close to rank with confidence.", "The gap depends on the order: in r²SCAN and on the same k-points, another state, with opposed spins and no net moment, has a gap that is 0.13 eV wider."]}, "run_times": {"this_property": ["r²SCAN relaxation in a fixed cell, 9 runs (28 atoms, 120 k-points, spin-polarised): from 2.7 min (3 steps) to 5.9 min (5 steps) on 16 vCPUs (AMD EPYC), summing to 36 min.", "r²SCAN single point with band energies, 3 runs (28 atoms, 120 k-points, spin-polarised): from 1.7 min (bands at 69 k-points) to 1.8 min (bands at 50 k-points) on 16 vCPUs (AMD EPYC), summing to 5.2 min.", "Together these used 11 vCPU-hours."]}}